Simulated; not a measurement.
{"formula": "NaZnPO4", "space_group": "P2_1/c", "property": "point defect", "of": {"defect": "interstitial O"}, "method": {"name": "r²SCAN supercell at one k-point, searched from several starting structures in PBEsol, corrected for its size, and set against HSE06's band edges", "program": "VASP 6.6.1, with our DFT code for the band edges and the permittivity, and pydefect 0.10.1 for the correction", "known_error": "This sort of defect wasn't checked systematically, but donors' levels deeper than 0.1 eV were 0.4 eV from measured ones on average, and anion vacancies' 0.6 eV, and localised holes were up to 0.8 eV too deep; formation energies were 0.5 eV off for Schottky and Frenkel pairs, nearly all in halides, and a like calculation of neutral oxygen vacancies was 0.8 eV off."}, "notes": ["Charges from +2 to −2 were calculated, in a supercell of 112 atoms whose images lie 12.4 Å apart. There, at one mean-value k-point, away from Γ, VASP relaxed 16 defect structures with PBEsol, and then, with r²SCAN, the best at each charge that the defect held. A relaxation stops, often at its first step in the second functional, once it is predicted to gain under 4 meV more in the first or 8 meV in the second, and that gain is counted. One that runs out of steps may have up to 50 meV left. The size correction (after Kumagai and Oba) uses a static permittivity of 4.7 to 5.8 by axis.", "The remaining notes are on the crystal's structure and ground state.", "The gap in r²SCAN is typically 20 to 30% too narrow, by our tests."], "caution": "Some of these results are doubtful; see the notes after them.", "structure": {"cell": {"a": 5.201, "b": 9.957, "c": 8.991, "beta": 124.95}, "sites": [["Na", "4e", 0.2007, 0.1164, 0.4841], ["Zn", "4e", 0.3019, 0.6699, 0.5068], ["P", "4e", 0.4202, 0.0983, 0.2195], ["O", "4e", 0.1126, 0.1265, 0.202], ["O", "4e", 0.3055, 0.6441, 0.087], ["O", "4e", 0.4164, 0.1745, 0.0701], ["O", "4e", 0.4724, 0.553, 0.714]], "relaxed_in": "r²SCAN", "starting_structure": "a calculated one from the Materials Project"}, "values": {"host_band_gap_eV": 5.87, "stable_charges": [1, 0, -1, -2], "transition_levels": [{"charges": "+1/0", "above_valence_band_eV": 0.81, "below_conduction_band_eV": 5.06}, {"charges": "0/-1", "above_valence_band_eV": null, "below_conduction_band_eV": null}, {"charges": "-1/-2", "above_valence_band_eV": 4.31, "below_conduction_band_eV": 1.56, "kind": "hole localised at the defect"}], "formation_energy_with_fermi_level_at_valence_band_top_eV": {"+1": 2.07, "0": 2.88, "-1": 5.74, "-2": 10.05}, "formation_energy_with_fermi_level_in_mid_gap_eV": 2.8, "growth_for_these_energies": {"favours_the_defect": "most", "chemical_potentials_from_elements_at_0_K_eV": {"O": -1.1}, "in_equilibrium_with": ["O₂ gas at 1000 K and 1 bar"]}, "opposite_growth": {"chemical_potentials_from_elements_at_0_K_eV": {"O": -3.42}, "in_equilibrium_with": ["solid Na₄Zn(PO₄)₂ from OQMD", "solid Zn₃P₂ from the Materials Project"], "adds_to_formation_energy_eV": 2.32}, "unpaired_electrons": {"+1": 1, "0": 0, "-1": 1, "-2": 0}, "capture_of_a_carrier": {"charge_before": -1, "captures": "electron", "zero_phonon_line_eV": 1.56, "relaxation_energy_eV": 1.72, "mean_phonon_energy_meV": 70, "huang_rhys_factor": 24.5, "classical_barrier_to_nonradiative_capture_eV": 0.0, "emission_peak_if_radiative_eV": null, "emission_width_at_300_K_eV": null}}, "ground_state": {"method": "r²SCAN", "program": "our DFT code", "energy_above_hull_meV_per_atom": 0, "magnetic_order": "none"}, "notes_on_the_results": {"notes": ["Aligned by the mean electrostatic potential, HSE06's valence-band top lies 0.89 eV below r²SCAN's, and its conduction-band bottom 0.39 eV above r²SCAN's, whose gap is 4.58 eV with the supercell's settings. Unless it is said below, a deep level stays put while those edges move, so its depth changes by that edge's shift.", "The level (0/−1) isn't settled, since if the localised hole comes out too deep, it comes out too near the valence band. The crossing (0/−2) doesn't depend on that, and lies 3.59 eV above the valence-band top. At the level (−1/−2) the hole is localised on a pair of O that were 2.31 Å apart. Its energy is taken from the orbital that it empties, in the distorted cell with that orbital filled, since r²SCAN would spread it out, and moves with the valence-band top from r²SCAN to HSE06.", "At a charge of −2, it has 1 P at 1.61 Å, 2 Zn at 2.11 to 2.33 Å and 2 Na at 2.32 to 2.40 Å, and one O atom has moved 1.0 Å away from it. At a charge of 0, it has 1 O at 1.51 Å, and one O atom has moved 0.8 Å away from it. At a charge of +1, with one unpaired electron and 76% of the atoms' spin on two O, it has 1 O at 1.35 Å. At a charge of −1 the defect has the localised hole. It is shared by two O, which close from 2.31 to 2.09 Å and hold 46% and 40% of its orbital.", "From its element at 0 K, whatever else that would form, it costs 1.10 eV less.", "At a charge of −1 the defect can capture an electron from the conduction-band bottom, which frees 1.56 eV. The atoms then move, by 4.9 amu^½ Å in mass-weighted distance, and give 1.72 eV to phonons, which is more than that, so it gives off no light. Of that relaxation, 0.46 eV is the correction for the cell's size, mostly for the ions' polarisation beyond it. The motion and its forces are only those within the cell. By the forces that set off that motion, the phonons' mean energy is 70 meV, and so the Huang–Rhys factor is 24. The two states' parabolas cross 0.00 eV up, which is the classical barrier to capture without light. Any error in HSE06's gap passes into these energies. Stiff modes rule the phonons' mean energy, so the Huang–Rhys factor is a lower bound. In our tests in GaN, this method's emission peaks were 0.15 to 0.9 eV too low.", "By this method a hole also traps itself in the perfect crystal, by 0.78 eV, so no more than the rest of its depth binds it to the defect.", "These numbers aren't settled, and are only for information. Counted from the valence-band top, the runs put the level (0/−1) at 2.86 eV.", "O₂ is taken as no richer than at 1000 K and 1 bar, and all else is at 0 K. With the Fermi level less than 0.84 eV below the conduction-band bottom its energy is below zero, so it would form until it had pushed the Fermi level back.", "The level (+1/0) lies inside r²SCAN's own valence band, and would leave the gap if it moved with that edge to HSE06's. By this method, the last hole at a charge of +1 is bound hardly more deeply, if at all, than one that traps itself in the perfect crystal, which gains 0.78 eV with its self-interaction avoided. So it may belong or pass to the host, and that charge may not be stable. Each charge's spin was chosen at a k-point that splits degenerate levels, and in PBEsol unless another came close there, so a higher one may be the true one. Only its likeliest places were calculated, so a lower one may have been missed. Only the nearest neighbours are listed, so longer bonds may be left out. HSE06 often makes so wide a gap too narrow, by a few tenths of an eV or, in the widest, by over 2 eV, so levels may lie further from one edge or both than is given, and one just inside the true gap may be missed. The edges' error also passes into the formation energies of charged states, and of those with a shallow or localised carrier.", "Another form of this crystal is 1 meV per atom lower, so this one may be unstable to a distortion that this supercell can't hold."]}, "run_times": {"this_property": ["Our DFT code, r²SCAN single point (28 atoms, 24 k-points): 13 s on 4 vCPUs (AMD EPYC).", "Our DFT code, HSE06 single point with band energies (28 atoms, 12 k-points, bands at 2 k-points): 97 s on 16 vCPUs (AMD EPYC).", "Our DFT code, r²SCAN single point with band energies (28 atoms, 72 k-points, bands at 4 k-points): 10 s on 16 vCPUs (AMD EPYC).", "Our DFT code, r²SCAN DFPT Γ-point phonons, permittivity and Born charges with their ground state (28 atoms, 24 k-points, further k-points of its own for the field's response): 45 s on 16 vCPUs (AMD EPYC).", "pydefect, finite-size charge corrections, 22 runs: 2 to 3 s each on 4 vCPUs, summing to 52 s.", "Its runs, timed or not, include those on the perfect crystal, and any on an element, but not those behind its hull of competing phases."]}}